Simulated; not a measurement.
{"material": "amorphous Zr₅₆Ti₃₃Si₁₁", "nominal_atomic_percent": {"Si": 11.0, "Ti": 33.0, "Zr": 56.0}, "how_its_cells_were_made": "The learned potential PET-MAD-S 1.6 cooled 6 melts of about 100 atoms (starting temperature 2200 to 2500 K) at 24 to 28 K/ps, with its pressure corrected to DFT's, to 45% of their starting temperature, and then to 300 K in a few ps. VASP, in r²SCAN at one k-point, without spin, then relaxed each glass's atoms and volume at 0 K. So fast a quench leaves more disorder than a real glass has, and the composition may really crystallise or unmix.", "cell": "Number 6 of 6. One cell's values scatter about the glass's.", "atoms_in_the_cell": {"Si": 11, "Ti": 33, "Zr": 56}, "structure": {"method": "A learned potential's quench, relaxed in r²SCAN by VASP.", "cubic_cell_side_angstrom": 12.643, "positions_angstrom": {"Si": [[6.06, 8.38, 12.0], [7.57, 4.23, 2.64], [4.21, 5.7, 1.99], [8.47, 5.46, 8.61], [8.36, 12.19, 2.2], [5.9, 3.25, 5.66], [0.93, 7.3, 3.87], [5.12, 10.55, 2.81], [12.36, 10.82, 7.32], [3.05, 1.88, 3.07], [8.6, 9.4, 8.57]], "Ti": [[6.7, 6.54, 1.53], [3.82, 4.76, 6.14], [4.5, 6.22, 12.11], [12.38, 0.48, 5.84], [6.67, 10.01, 7.02], [2.15, 4.2, 8.49], [2.12, 5.71, 11.0], [11.91, 3.37, 0.68], [10.79, 10.28, 9.51], [0.21, 6.45, 9.43], [10.41, 12.45, 3.86], [10.1, 10.49, 1.07], [7.45, 6.18, 11.35], [4.73, 5.11, 9.57], [10.14, 4.59, 10.38], [6.22, 5.06, 7.45], [4.47, 8.43, 1.44], [5.37, 7.53, 6.51], [5.1, 12.26, 7.87], [2.26, 4.57, 3.59], [12.23, 5.34, 2.66], [9.56, 2.88, 8.42], [6.21, 10.64, 9.89], [1.81, 12.29, 4.34], [5.0, 3.49, 3.2], [6.16, 5.62, 4.5], [12.33, 2.89, 7.74], [11.44, 11.58, 11.61], [3.0, 12.07, 2.03], [8.4, 12.09, 12.17], [12.1, 8.67, 11.67], [10.98, 5.4, 7.74], [9.53, 7.61, 0.26]], "Zr": [[11.08, 6.95, 4.97], [7.19, 11.58, 4.66], [10.11, 3.19, 3.11], [4.7, 0.86, 5.13], [3.36, 11.99, 10.44], [9.96, 1.76, 11.08], [9.15, 6.47, 3.03], [1.69, 8.84, 6.29], [8.4, 7.38, 6.62], [8.57, 4.28, 5.78], [7.62, 1.74, 3.92], [2.26, 3.98, 0.91], [2.27, 9.54, 3.03], [12.2, 10.03, 4.7], [8.5, 9.53, 11.34], [3.62, 7.12, 4.29], [1.8, 10.39, 0.02], [2.99, 7.01, 8.27], [1.01, 10.07, 9.61], [0.84, 0.91, 12.29], [5.12, 11.0, 12.63], [5.64, 0.53, 2.26], [11.84, 8.31, 2.01], [6.44, 7.68, 9.21], [12.62, 11.55, 2.05], [1.91, 7.06, 1.23], [11.56, 8.25, 7.52], [3.43, 8.61, 11.04], [4.03, 9.81, 8.34], [8.64, 12.25, 9.17], [5.72, 4.01, 0.25], [0.1, 3.43, 10.56], [9.91, 1.53, 6.09], [7.39, 9.62, 1.57], [4.57, 2.46, 8.03], [6.6, 8.5, 4.2], [1.04, 5.71, 6.18], [4.22, 10.29, 5.35], [6.06, 0.84, 10.65], [12.01, 6.06, 12.41], [3.46, 3.1, 10.92], [10.59, 0.87, 1.13], [7.21, 1.34, 7.18], [2.21, 11.97, 7.09], [9.96, 7.34, 9.91], [0.34, 1.94, 2.95], [9.44, 9.57, 3.86], [3.82, 1.38, 0.31], [11.7, 3.87, 5.29], [9.75, 11.03, 6.55], [9.23, 4.72, 0.47], [7.26, 3.46, 10.08], [1.82, 1.46, 9.08], [11.74, 0.32, 8.9], [7.74, 2.05, 0.68], [2.01, 2.4, 5.76]]}}, "density": {"method": "The volume that VASP's r²SCAN gave after the learned potential's quench.", "known_error": "Against 31 measured amorphous metals it was 3% high on average, and its root-mean-square error in a change was 9%.", "g_per_cm3": 5.75}, "resistivity": {"method": "Calculated by the Kubo–Greenwood formula, in r²SCAN without spin, by our plane-wave PAW DFT code, at 500 eV on a shifted 3×3×3 mesh. The formula's delta function is broadened to a half-width of 0.1 eV at 1/e of its height. The conductivity is averaged over the axes. The structure is VASP's relaxed one, with no thermal motion, so the temperature enters only by the Fermi function. Spin–orbit coupling, localisation beyond the cell, and a real sample's impurities, voids and surfaces are left out.", "known_error": "It narrowly missed our bar on 93 measured amorphous metals with under 40% of Mn, Fe and Co. It was about 10% low on average, and the root-mean-square error of the logarithm was 26% (32% among films), against 53% for one constant. By a split made afterwards, the 71 that are based on transition metals give 21% against 28%, with 83% of clearly different pairs in the right order, where our bar is 85%. All ten that measure over 300 µΩ cm came out at 0.4 to 0.7 of that. Only one of the 93 held nitrogen, and none was a boride or phosphide of an early transition metal.", "cautions": ["Some of these results are doubtful; see the notes after them."], "at_300_k_microohm_cm": 173.0, "at_other_broadenings_microohm_cm": {"0.05 eV": 174.0, "0.2 eV": 165.0, "0.4 eV": 156.0}, "notes_on_the_results": {"cautions": ["In this cell, the program found no broadening at which the conductivity is level at 300 K.", "Among the checked alloys that were calculated at 100 to 200 µΩ cm, one constant did as well as this method (22%), so a small difference from another such alloy may not be real."]}}, "density_of_states": {"method": "Our sums over the same levels, in r²SCAN without spin, by our plane-wave PAW DFT code, each broadened by exp(−x²/s²) with s = 0.15 eV, and counting both spins.", "known_error": "It wasn't checked against measurements. A measured Sommerfeld coefficient is larger than the bare one, by the electrons' coupling to vibrations and spins.", "at_the_fermi_level_per_ev_and_atom": 1.1}, "run_times": ["r²SCAN ground state and Kubo–Greenwood sums in our DFT code (100 atoms): 335 s on 16 vCPUs (AMD EPYC)."]}